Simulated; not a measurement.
{"material": "amorphous Sb₂₆Si₇Te₆₇", "family": "selector and phase-change alloys", "design": {"base": "Te", "second": "Si", "second_percent": 7, "third": "Sb", "third_percent": 26, "fourth": null, "fourth_percent": 0}, "nominal_atomic_percent": {"Sb": 26.0, "Si": 7.0, "Te": 67.0}, "method": "One cell of this glass, which learned potentials quenched from the melt and DFT then relaxed. One cell's values scatter about the glass's. The melts were cooled under a load, which was chosen to bring six trial glasses near their measured densities. So fast a quench leaves more disorder than a real glass has, and the composition may really crystallise or unmix. VASP then calculated the cells in r²SCAN+rVV10 at one k-point, without spin. A cell counts as relaxed if no force is over 0.15 eV/Å. A learned potential proposes how the ions follow a strain or a field, and directions in which it slides are pinned. That can leave one cell's modulus a fifth too high. The moduli are Voigt's averages, an upper bound. Neighbours are counted within 0.4 Å of the sum of their covalent radii but not across four-membered rings, and their means are over the atoms. The mean bond length averages each kind of bond's median. The formation energy is from the elements' crystals and molecules, whose runs had their own cutoff and k-meshes, with no correction. The electrons' responses are plain r²SCAN's. The spectrum is of independent electrons on a finer mesh, with the empty bands raised by HSE06's shift. Tauc's line is fitted where α is 100,000 to 400,000 per cm. The index is at 1550 nm, from that spectrum alone. The index leaves out the defects' absorption, below the Tauc gap or under 0.25 eV in r²SCAN. A nearly gapless cell's index can be a fifth from the others'.", "check_against_measurements": {"summary": "Against measurements on chalcogenide films and glasses, this method's mean error, and its root-mean-square error in a change, were: density 3% low and 4% (32 cases, and 1 with no value); Young's modulus 14% low and 20% (32 cases); index 7% high and 11% (18 cases); dielectric constant κ 4% high and 24% (8 cases, and 2 with no value); Tauc gap 22% low and 29% (27 cases). Over amorphous materials of all sorts, they were 1% high and 2% for 50 bond lengths, and 1% high and 13% for 53 coordination numbers. Between like materials the Tauc gap did no better than predicting no change. There were too few cases to judge dielectric constant κ. No formation energy or thermal conductivity was compared.", "properties": {"density": {"bar": "met", "least_change_taken_as_resolved": "10%"}, "Young's modulus": {"bar": "missed, with an error in a change of 20%, against a bar of 13% and 44% for predicting no change", "least_change_taken_as_resolved": "22%"}, "refractive index": {"bar": "missed, with an error in a change of 11%, against a bar of 3.5% and 22% for predicting no change", "least_change_taken_as_resolved": "13%"}, "mean bond length": {"bar": "missed, with an error in a change of 2.7% among films, against a bar of 2% and 22% for predicting no change", "least_change_taken_as_resolved": "4%"}, "mean coordination number": {"bar": "missed, with an error in a change of 13% (15% among films), against a bar of 10% and 69% for predicting no change", "least_change_taken_as_resolved": "17%"}}, "failed": {"Tauc gap, between like materials": "an error in a change of 29%, against a bar of 9% and 24% for predicting no change"}}, "atoms_in_the_cell": {"Sb": 26, "Si": 7, "Te": 67}, "density_g_per_cm3": 5.619, "youngs_modulus_gpa": 19.63, "mean_coordination": 2.64, "mean_bond_length_angstrom": 2.828, "formation_energy_ev_per_atom": 0.019, "refractive_index": 4.686, "tauc_gap_ev": 0.716, "bulk_modulus_gpa": 16.642, "shear_modulus_gpa": 7.53, "hse06_gap_between_levels_at_gamma_ev": 0.296, "failures": ["It gave no response to a field. Its gap in r²SCAN is under 0.25 eV, which is too narrow for a finite field."], "structure_from_the_learned_potential": {"cubic_cell_side_angstrom": 15.058, "positions_angstrom": {"Sb": [[9.437, 10.431, 9.579], [12.537, 2.021, 11.66], [1.625, 2.258, 1.007], [10.321, 5.816, 4.358], [14.035, 9.34, 1.545], [2.597, 6.714, 0.997], [10.698, 6.878, 0.694], [13.493, 13.783, 9.293], [6.804, 3.094, 10.651], [8.064, 13.612, 12.141], [11.623, 4.107, 7.831], [10.412, 2.58, 0.129], [12.908, 12.288, 3.089], [8.226, 10.072, 1.53], [5.092, 11.688, 10.176], [9.799, 11.972, 5.18], [5.599, 7.462, 13.25], [13.813, 9.702, 9.459], [0.613, 1.738, 7.896], [7.464, 5.84, 7.363], [2.719, 12.966, 7.162], [2.145, 7.474, 3.807], [3.613, 12.281, 1.251], [7.774, 3.16, 1.204], [0.865, 10.942, 12.935], [6.907, 13.329, 7.705]], "Si": [[13.385, 1.331, 2.523], [4.246, 4.203, 13.941], [15.043, 13.491, 0.3], [14.04, 6.502, 7.889], [4.612, 2.077, 7.867], [8.34, 14.456, 1.585], [4.403, 5.195, 5.812]], "Te": [[4.548, 11.066, 4.033], [1.658, 9.568, 0.508], [13.042, 7.791, 14.474], [10.636, 7.822, 11.423], [8.815, 1.527, 11.993], [12.66, 1.534, 7.257], [11.844, 7.513, 8.693], [3.271, 2.103, 13.02], [7.626, 12.475, 3.037], [10.443, 13.871, 0.384], [10.675, 4.773, 13.46], [0.368, 14.327, 6.451], [7.052, 1.599, 8.139], [12.138, 14.833, 4.079], [3.835, 1.703, 5.501], [6.642, 7.693, 9.4], [3.764, 10.027, 12.22], [13.855, 0.691, 0.088], [4.209, 4.535, 8.341], [0.554, 8.365, 7.399], [2.082, 10.797, 5.303], [6.579, 0.125, 14.96], [8.665, 5.111, 9.953], [0.014, 8.283, 11.608], [2.057, 13.573, 13.938], [5.891, 3.495, 4.63], [2.025, 4.979, 5.066], [10.725, 1.556, 9.559], [5.24, 7.722, 0.977], [7.87, 5.531, 2.834], [9.225, 13.346, 9.47], [6.676, 4.701, 13.494], [3.159, 0.565, 9.197], [8.535, 1.284, 3.216], [13.609, 10.743, 5.412], [4.538, 13.823, 5.058], [14.956, 0.929, 10.58], [11.572, 10.633, 11.527], [3.96, 4.034, 1.426], [10.651, 9.074, 2.827], [14.523, 6.892, 2.979], [7.631, 10.762, 6.633], [0.575, 13.048, 2.688], [0.604, 12.061, 9.959], [9.713, 11.238, 14.542], [13.492, 11.727, 14.467], [0.19, 4.897, 9.411], [12.045, 3.463, 2.278], [0.743, 3.545, 12.702], [0.062, 4.497, 0.171], [9.542, 3.62, 5.994], [3.125, 6.148, 12.781], [4.607, 14.971, 1.865], [5.715, 11.448, 14.726], [8.938, 8.196, 13.946], [0.431, 2.134, 3.615], [2.495, 8.728, 9.966], [12.025, 13.611, 11.708], [4.801, 9.391, 8.123], [8.989, 14.492, 6.097], [7.359, 10.652, 11.587], [13.169, 4.81, 11.4], [13.302, 5.301, 5.813], [5.276, 7.403, 5.265], [11.868, 11.674, 7.374], [5.492, 14.36, 11.428], [9.212, 7.684, 6.102]]}}, "structure_relaxed_by_dft": {"cubic_cell_side_angstrom": 15.212, "positions_angstrom": {"Sb": [[9.386, 10.504, 9.826], [12.599, 1.985, 11.641], [1.548, 2.366, 0.881], [10.351, 5.995, 4.302], [14.016, 9.424, 1.4], [2.584, 6.655, 0.809], [10.799, 6.873, 0.592], [13.663, 13.929, 9.365], [7.022, 3.1, 10.671], [8.28, 13.92, 12.253], [11.68, 4.331, 7.808], [10.484, 2.543, 0.053], [13.156, 12.393, 3.212], [8.355, 10.057, 1.489], [4.991, 11.844, 10.687], [9.772, 12.063, 5.159], [5.786, 7.431, 13.514], [13.922, 9.846, 9.609], [0.774, 1.787, 8.016], [7.376, 6.172, 7.316], [2.735, 13.064, 7.233], [1.762, 7.393, 3.634], [3.696, 12.478, 1.233], [7.871, 3.064, 1.276], [0.938, 10.92, 13.141], [7.09, 13.607, 7.837]], "Si": [[13.527, 1.256, 2.51], [4.335, 4.164, 13.982], [0.016, 13.535, 0.355], [14.161, 6.636, 8.033], [4.675, 2.086, 7.931], [8.439, 14.537, 1.793], [4.278, 5.288, 5.932]], "Te": [[4.545, 11.203, 4.075], [1.565, 9.529, 0.48], [13.048, 7.9, 14.444], [10.639, 7.943, 11.503], [9.142, 1.632, 11.923], [12.978, 1.844, 7.197], [11.924, 7.63, 8.832], [3.361, 2.111, 12.975], [7.629, 12.464, 3.093], [10.617, 13.836, 0.766], [10.789, 4.791, 13.607], [0.403, 14.555, 6.566], [7.155, 1.719, 8.076], [12.439, 14.927, 4.237], [3.887, 1.722, 5.566], [6.848, 7.782, 9.623], [3.818, 9.904, 12.616], [13.933, 0.516, 0.091], [4.205, 4.542, 8.424], [0.506, 8.541, 7.598], [2.126, 10.807, 5.443], [6.768, 0.009, 15.209], [8.765, 5.213, 9.967], [0.092, 8.366, 11.733], [2.046, 13.691, 14.089], [5.753, 3.636, 4.634], [1.87, 5.089, 5.216], [11.017, 1.556, 9.373], [5.217, 7.705, 1.068], [7.983, 5.564, 2.721], [9.385, 13.487, 9.623], [6.789, 4.633, 13.61], [3.251, 0.523, 9.277], [8.671, 1.27, 3.361], [13.856, 10.849, 5.556], [4.576, 13.894, 5.111], [15.131, 0.961, 10.697], [11.624, 10.764, 11.653], [3.945, 4.026, 1.338], [10.79, 9.192, 2.753], [14.494, 6.617, 2.628], [7.655, 10.954, 6.735], [0.686, 12.993, 2.721], [0.56, 12.158, 10.033], [9.802, 11.453, 14.739], [13.646, 11.768, 14.641], [0.161, 4.979, 9.516], [12.093, 3.333, 2.26], [0.805, 3.51, 12.745], [0.018, 4.668, 0.129], [9.626, 3.808, 5.977], [3.226, 6.197, 12.92], [4.757, 15.123, 1.897], [5.761, 11.554, 14.914], [8.941, 8.259, 14.105], [0.479, 2.053, 3.518], [2.577, 8.918, 10.19], [12.231, 13.741, 11.829], [5.045, 9.766, 8.57], [9.169, 14.613, 6.191], [7.398, 10.957, 11.938], [13.329, 4.804, 11.525], [13.328, 5.745, 5.848], [5.14, 7.565, 5.713], [12.085, 11.798, 7.441], [5.747, 14.724, 11.428], [9.221, 7.914, 6.013]]}}, "run_times": ["melt and quench on a learned NEP in LAMMPS, and an anneal on PET-MAD-S 1.6, 6 runs (100 atoms): 786 to 1,069 s each on 4 vCPUs (AMD EPYC, Intel Xeon).", "r²SCAN+rVV10 relaxation in VASP, 5 runs (100 atoms): 1,194 to 3,934 s each on 16 vCPUs (AMD EPYC, Intel Xeon).", "r²SCAN response to a field in VASP, with no result, 2 runs: 127 to 180 s each on 16 vCPUs (AMD EPYC).", "r²SCAN+rVV10 elastic constants in VASP, 5 runs (100 atoms): 1,015 to 2,028 s each on 16 vCPUs (AMD EPYC, Intel Xeon).", "HSE06 levels in VASP, 3 runs (100 atoms): 156 to 267 s each on 16 vCPUs (AMD EPYC, Intel Xeon).", "r²SCAN optical spectrum in VASP, 3 runs (100 atoms): 754 to 1,086 s each on 16 vCPUs (AMD EPYC, Intel Xeon).", "r²SCAN response to a field in VASP (100 atoms): 9,425 s on 16 vCPUs (AMD EPYC).", "r²SCAN+rVV10 force constants in VASP (100 atoms): 1,157 s on 16 vCPUs (AMD EPYC)."]}